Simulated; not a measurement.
{"formula": "Fr3MoF8", "space_group": "I-42m", "property": "effective masses", "method": {"name": "r²SCAN+U without spin–orbit coupling or phonons, as the bare bands' conductivity masses, averaged over each edge's carriers at 300 K", "program": "The DFT code and BoltzTraP2 26.3.1"}, "notes": ["A carrier's mass is the harmonic mean over directions.", "The distance to the next band is the least at one k-point, among the states within 0.1 eV of the edge.", "A density-of-states mass is that of one band with both spins which would hold as many carriers.", "Spin–orbit coupling on its heavy atoms can change the masses markedly.", "The moments are held in their order, which a real crystal may have lost at 300 K. Another order, even of nearly the same energy, can halve or double a heavy mass.", "Values are capped at 50 mₑ. A heavier mass is only rough, and the interpolation's noise can make it far too light.", "These masses can depend strongly on the U, and with the same U two codes differed by a quarter in one of our tests. Real carriers in such a crystal may hop as small polarons, which are left out.", "Coordinates of k are in the reciprocal axes of the conventional cell.", "The remaining notes are on the crystal's structure and ground state.", "Nearly all the compounds of Fr from which the hull is built are copies of like elements' compounds, so a missing competing phase is likelier than usual.", "The gap in r²SCAN+U may be too narrow, but a U on Mo or W can also open a gap in a crystal that is really a metal.", "r²SCAN+U can choose the wrong magnetic order, or give one to a crystal that really has none.", "A U can give moments to a compound with one d electron that really has none, as it does the metal SrVO₃, and VO₂, whose ions really pair."], "caution": "Some of these results are doubtful; see the notes after them.", "values": {"electron_mass_mₑ": 3.9, "electron_masses_by_direction_mₑ": {"in the ab plane": 4.2, "along c": 3.4}, "electron_density_of_states_mass_mₑ": 2.2, "effective_density_of_conduction_states_at_300_K_per_cm3": 8.1e+19, "conduction_bottom_at": "zone-boundary point k = (0, 0, 1)", "distance_to_the_next_conduction_band_of_its_spin_eV": 0.63, "distance_to_the_conduction_bottom_of_the_other_spin_eV": 0.41, "hole_mass_mₑ": 19, "hole_masses_by_direction_mₑ": {"in the ab plane": 15, "along c": "over 50"}, "hole_density_of_states_mass_mₑ": 12, "effective_density_of_valence_states_at_300_K_per_cm3": 1.1e+21, "valence_top_at": "zone-boundary point k = (0.5, 0.5, 0.5)", "distance_to_the_next_valence_band_of_its_spin_eV": 1.5, "distance_to_the_valence_top_of_the_other_spin_eV": 1.59}, "structure": {"cell": {"a": 7.264, "c": 9.186}, "sites": [["Fr", "2a", 0, 0, 0], ["Fr", "4d", 0, 0.5, 0.25], ["Mo", "2b", 0, 0, 0.5], ["F", "8i", 0.1137, 0.1137, 0.3244], ["F", "8i", 0.1879, 0.1879, 0.5649]], "relaxed_in": "r²SCAN+U (U = 2.7 eV on Mo)", "starting_structure": "a guess, made by putting other elements into another crystal's structure, with its cell estimated from like compounds, by learned potentials and a fit to DFT's volumes"}, "ground_state": {"method": "r²SCAN+U", "program": "dft", "energy_above_hull_meV_per_atom": 0, "magnetic_order": "ferromagnetic", "kind_of_order_is_decided_in_this_method": false}, "notes_on_the_results": {"notes": ["Holes, whose edge lies at the zone-boundary point k = (0.5, 0.5, 0.5): 14.6 mₑ in the ab plane and 51 along c, with a harmonic mean of 19.1. Their density-of-states mass, that of one band with both spins which would hold as many carriers as all their valleys do, is 12.2 mₑ. At the edge's own wavevector, the next band of its spin lies 1.64 eV lower. Among the states within 0.1 eV of the edge, that vertical distance falls to about 1.50 eV. The other spin's edge lies about 1.59 eV lower.", "HSE06 puts the conduction bottom in the other spin, so the electrons' masses may differ from these.", "The remaining notes are on the crystal's structure and ground state.", "The magnetic order is undecided, since the lowest states are too close to rank with confidence.", "The gap depends on the order: in r²SCAN+U and on the same k-points, another state, with opposed spins and no net moment, has a gap that is 0.11 eV wider."], "on_the_method": {"known_error": "We have no test on magnets or on bands as narrow as its electrons' and holes', whose masses depend strongly on the functional and the U, and whose real carriers often hop as small polarons."}}, "run_times": {"this_property": ["r²SCAN+U single point with band energies, 4 runs (12 atoms, 192 k-points, spin-polarised): from 28 s (bands at 27 k-points) to 2.5 min (bands at 320 k-points) on 16 vCPUs (Intel Xeon), summing to 5.4 min.", "r²SCAN+U single point with band energies (12 atoms, 192 k-points, bands at 1 k-point, spin-polarised): 1.9 min on 4 vCPUs (Intel Xeon).", "BoltzTraP2, band interpolation and Boltzmann transport (12 atoms, 3 bands, 106 irreducible k-points): 6 s on 4 vCPUs (Intel Xeon).", "Together these used 95 vCPU-minutes."]}}